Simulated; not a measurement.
{"formula": "NiAl2GeO6", "space_group": "R3", "property": "spontaneous polarisation and its reversal", "method": {"name": "r²SCAN+U (U = 2.4 eV on Ni), by the Berry phase along a path from a relaxed non-polar structure, at 0 K", "program": "The DFT code, with our own scripts for that structure, the path, the branch and the barrier", "known_error": "In our tests on 22 ferroelectric phases, the polarisation at 0 K was typically 28% from the one measured at finite temperature and usually too high, by half or more in all five with barriers under 5 meV per atom. At worst it was 6.6 times the measured one in SrBi₂Ta₂O₉ and 3.5 times in Sn₂P₂S₆, or 1.9 and 2.3 times other published values, which we took up only after seeing those misses. No measurement tests the barrier or the field."}, "notes": ["The polarisation is the change from the reference, a non-polar structure halfway to the reversed crystal, on the one branch that the Berry phase follows over 10 points of a path from there to the crystal, which are interpolated and not relaxed. It is the charge that this route carries, and one that moves other atoms, or turns whole molecules, can give another size or the opposite sign.", "The reference was relaxed with its symmetry held, and is given with its own axes, origin and order of sites.", "The shifts of the crystal's sites run from the reference to the crystal, and are measured from the mean of the O atoms.", "The ideal field comes from the path's steepest slope of the energy against the polarisation, with the whole crystal turning over at once. Real crystals switch at far lower fields, by moving the walls between domains, if they don't break down first.", "The remaining notes are on the crystal's structure and ground state.", "In our tests on oxides of divalent Mn or Ni, the gap in r²SCAN with a U was mostly too narrow, by up to 1.8 eV.", "r²SCAN+U can choose the wrong magnetic order, or give one to a crystal that really has none."], "caution": "Some of these results are doubtful; see the notes after them.", "values": {"spontaneous_polarisation_μC_per_cm2": 119, "switching_barrier_upper_bound_meV_per_atom": 266, "polar_well_depth_upper_bound_meV_per_atom": 78.1, "ideal_switching_field_upper_bound_MV_per_cm": 138, "its_components_along_the_axes_μC_per_cm2": {"c": -119}, "quanta_between_branches_μC_per_cm2": {"c": 235}, "shifts_along_the_polarisation_Å": {"Ni": 0.31, "Al1": 1.64, "Al2": 0.14, "Ge": 0.24, "O1": -0.12, "O2": 0.12}, "reference_band_gap_eV": 4.38, "reference_energy_above_the_crystal_meV_per_atom": 78.1, "reference_structure": {"space_group": "R-3", "cell": {"a": 4.917, "c": 13.591}, "sites": [["Ni", "3a", 0, 0, 0], ["Al", "6c", 0, 0, 0.306], ["Ge", "3b", 0, 0, 0.5], ["O", "18f", 0.0112, 0.301, 0.4103]]}}, "structure": {"cell": {"a": 4.86, "c": 13.234}, "sites": [["Ni", "3a", 0, 0, 0], ["Al", "3a", 0, 0, 0.2059], ["Al", "3a", 0, 0, 0.7067], ["Ge", "3a", 0, 0, 0.5059], ["O", "9b", 0.0178, 0.3467, 0.7765], ["O", "9b", 0.0537, 0.6948, 0.2709]], "relaxed_in": "r²SCAN+U (U = 2.4 eV on Ni)", "starting_structure": "a calculated one from the Alexandria database"}, "ground_state": {"method": "r²SCAN+U", "program": "dft", "energy_above_hull_meV_per_atom": 38, "magnetic_order": "antiferromagnetic", "kind_of_order_is_decided_in_this_method": false}, "notes_on_the_results": {"notes": ["The path has a hump, 45% of the way from the crystal to the reference. It may be far smaller or absent on a better path, and another route could be easier. Without the hump, the barrier would be the reference's own height.", "The path has a gap at every point that was calculated.", "Another reference, in space group R32, lies 330 meV per atom above the crystal. It gives no polarisation, since the electrons' state and its Berry phase couldn't be followed smoothly to it.", "The remaining notes are on the crystal's structure and ground state.", "The magnetic order is undecided, since the lowest states are too close to rank with confidence.", "The gap depends on the order: in r²SCAN+U and on the same k-points, another state, with a net moment of 2.0 μB per formula unit, has a gap that is 0.22 eV narrower."]}, "run_times": {"this_property": ["The learned potential PET-OMat, screening of polarisation-switching paths (20 atoms, 2 paths): 13 s on 4 vCPUs (Intel Xeon).", "r²SCAN+U relaxation, 2 runs (20 atoms, 50 k-points, spin-polarised): 62 s (14 steps) and 79 s (10 steps) on 16 vCPUs (Intel Xeon).", "r²SCAN+U single point, 2 runs (20 atoms, spin-polarised): 27 s (256 k-points) and 28 s (242 k-points) on 16 vCPUs (Intel Xeon).", "r²SCAN+U single point with band energies, 4 runs (20 atoms, spin-polarised): from 26 s (242 k-points, bands at 48 k-points) to 42 s (256 k-points, bands at 56 k-points) on 16 vCPUs (Intel Xeon), summing to 2.2 min.", "r²SCAN+U single point with Berry-phase polarisation, 22 runs (20 atoms, 5×5×5 k-mesh, spin-polarised): 37 to 89 s each on 16 vCPUs, summing to 20 min.", "r²SCAN+U single point with Berry-phase polarisation (20 atoms, 5×5×5 k-mesh, spin-polarised): 1.7 min on 4 vCPUs (Intel Xeon).", "Together these used 7.0 vCPU-hours."]}}